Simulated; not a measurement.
{"formula": "Sb2Se3", "space_group": "Pnma", "property": "electronic permittivity and Born charges", "method": {"name": "HSE06 perturbation theory, with the ions held, on the structure from r²SCAN+rVV10", "program": "dft", "known_error": "In our tests of HSE06 on 19 crystals without moments, the electronic permittivity was typically 2% from the measured one, and at worst 35% too low."}, "notes": ["The structure's stability wasn't tested in HSE06.", "The values leave out spin–orbit coupling.", "The remaining notes are on the crystal's structure and ground state.", "Without spin–orbit coupling, a narrow gap in r²SCAN+rVV10 of a compound of Sb, Te, Hg or Tl can be too wide as well as too narrow."], "caution": "Some of these results are doubtful; see the notes after them.", "structure": {"cell": {"a": 12.01, "b": 3.989, "c": 11.599}, "sites": [["Sb", "4c", 0.0302, 0.25, 0.1708], ["Sb", "4c", 0.3551, 0.25, 0.9615], ["Se", "4c", 0.053, 0.25, 0.6287], ["Se", "4c", 0.2105, 0.25, 0.306], ["Se", "4c", 0.372, 0.25, 0.5541]], "relaxed_in": "r²SCAN+rVV10", "starting_structure": "a measured one from the Crystallography Open Database"}, "values": {"electronic_permittivity": null, "refractive_index": null, "principal_refractive_indices": null, "birefringence": null, "reflectance_below_the_gap": null, "electronic_polarisability_Å3_per_formula_unit": null, "electronic_permittivity_tensor": null, "born_charges_e": null}, "measured": ["The measured refractive index is 4.59, for light of 1,550 nm polarised along b, by ellipsometry, on an epitaxial film (Xiao et al., arXiv:2502.03818, 2025). In this crystal's measurements the axes have been renamed where needed, so that a, b and c should be those of about 11.68, 3.98 and 11.58 Å. The papers and the calculated cell may name them otherwise.", "The measured refractive index is 4.41, for light of 1,550 nm polarised along c, by ellipsometry, on an epitaxial film (Xiao et al., arXiv:2502.03818, 2025). In this crystal's measurements the axes have been renamed where needed, so that a, b and c should be those of about 11.68, 3.98 and 11.58 Å. The papers and the calculated cell may name them otherwise.", "An index that is measured with visible or near-infrared light lies above its long-wavelength limit, and the more so the nearer the light is to the gap."], "ground_state": {"method": "r²SCAN+rVV10", "program": "dft", "energy_above_hull_meV_per_atom": 0, "magnetic_order": "none"}, "notes_on_the_results": {"notes": ["The numbers that follow are only as calculated, and are too unsure to count as results. The response to a field didn't converge with the k-points of our usual mesh, and no finer one was run.", "Electronic permittivity ε∞, with the ions held: 8.53 along a, 15.63 along b and 14.77 along c, with a mean of 12.98. Well below the gap and above the vibrations, the mean gives a refractive index of 3.602, and the birefringence is 1.033.", "Born charges in e, as means over directions: Sb1 +4.73 (principal values +1.81, +5.40 and +6.99), Sb2 +4.71 (principal values +2.31, +4.49 and +7.32), Se1 −3.28 (principal values −4.37, −4.13 and −1.33), Se2 −2.90 (principal values −4.06, −3.46 and −1.17), Se3 −3.26 (principal values −4.53, −3.94 and −1.32).", "Where the gap without exact exchange is narrow or closed, as it is here, HSE06's electronic permittivity can be far off."]}, "run_times": {"this_property": ["HSE06 single point (20 atoms, 20 k-points): 6.2 min on 16 vCPUs (Intel Xeon).", "HSE06 DFPT permittivity and Born charges with their ground state (20 atoms, 20 k-points): 4.9 h on 16 vCPUs (Intel Xeon).", "Together these used 79 vCPU-hours."]}}